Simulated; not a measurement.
{"film": "amorphous InGaZnO₄ (cooled at 3 K/ps)", "defect": "one H in an oxygen vacancy", "method": "Plane-wave PAW DFT in VASP 6.6.1, with the potentials In_d, Ga_d_GW, Zn, O and H, at 450 eV, in a periodic amorphous cell of about 72 metal atoms, made self-consistent at the one k-point (¼, ¼, ¼). Each run begins with a rough one in PBEsol, which in a charged cell gives a BRMIX warning, as it starts from neutral atoms. Every run is a single point at a structure that r²SCAN relaxed in our DFT code, in a cell that a learned potential had quenched. A defect's structure is a minimum from a search about one site. It needn't be the lowest there, nor its charge the stable one. The cell has one defect for about 100 O, and a uniform background cancels any charge. Its O are matched to the perfect film's by the least movement, which also names any vacant site, and a distance from the defect is from the nearest of that site and its H. r²SCAN and LAK are meta-GGAs, and HSE06 is a screened hybrid. A quadrupole coupling, as NMR sees it, is C_Q = eQV_zz/h, where V_zz is the largest principal value in size of the electric field gradient at the nucleus, with the atoms at rest and no spin. η is that tensor's asymmetry, from 0 to 1, and near 1 the sign of C_Q means little. Q is 2.85783 for ²H, −25.58 for ¹⁷O, 772 for ¹¹⁵In, 107 for ⁷¹Ga and 122 for ⁶⁷Zn, in mb (Pyykkö, Mol. Phys. 116, 1328, 2018), the last good to 8%. The cores are frozen, so their polarisation is left out. The atoms described are any H, any hydroxyl's O, the nearest metal to any H on metal and, where electrons are trapped, the nearby metal or pair of metals whose spheres gain most s electrons in r²SCAN. Beside an H, those must also match the metals that hold the electrons in our DFT code. If that leaves no O or no metal, the most changed one is added, which is that within 4 Å whose 1s level the defect moves most, up or down. In, Ga and Zn count as bonded to O within 2.65, 2.35 and 2.5 Å, and to H within 2.45, 2.2 and 2.25, and H to O within 1.3.", "film's_making": "The film is modelled by 8 cubic, periodic and stoichiometric cells of 168 atoms, with no surface and no hydrogen of their own. A learned potential cooled each from a melt, at 3 K/ps from 1,900 to 700 K, at no pressure. r²SCAN relaxed the cells to zero pressure, though a cube keeps a shear stress of about 1 GPa, and aged them: it put a vacancy (neutral, and +2) or a proton at each O, or a hydride beside each metal atom, relaxed, undid that and relaxed again, and kept any form that was over 0.04 eV lower with no O–O or metal–metal bond. A wider search can still find lower ones. A sputtered or ALD film isn't made so, and its structure may differ.", "known_errors": "Against PySCF's r²SCAN with all electrons in 11 small molecules, the gradients at In, Ga and Zn were on average 10 to 12% too small with the usual potentials, and 2 to 4% with semicore ones, which free the next s and p shells. With either they were about 4% too small at O, and 3% too large at H. In four cells of amorphous InGaZnO₄, semicore potentials raised In's by 10%, Ga's by 9% and Zn's by 4%. No value here is corrected for that. In five defects' cells with the usual potentials, a cutoff of 600 eV or four k-points moved an element's in r²SCAN by under 1% on average. No larger cell was tried, and no second code has repeated a film.", "lab_check": "Against seven measured couplings of Zn, Ga and O in crystalline oxides and hydroxides, r²SCAN's median miss was 20%, which misses our bar of 15%, LAK's 20% and HSE06's 18%. r²SCAN's were 20 to 26% too small at three Ga, 43% at the one Zn, and up to 17% too large at three O. With semicore potentials, which we tried afterwards, its median miss was 18%. We found none at In or H, or in a film.", "series": "Quadrupole couplings: single H atoms in oxygen vacancies in amorphous InGaZnO₄ (cooled at 3 K/ps)", "cell": {"name": "cell 1, site 120", "atoms_with_no_defect": "In24 Ga24 Zn24 O96", "side_Å": 12.86, "film's_density_g/cm³": 5.88}, "charge": "+1", "hydrogen_is": "H on metal", "metals_about_the_vacant_site_in_the_perfect_film": "InGaZn2", "atoms_within_4_Å_of_the_defect_or_described_below,_by_their_numbers_in_this_cell,_xyz_in_Å": "the vacant site: 0.02 -0.14 -0.24; H 167: 0.00 0.00 0.00; Zn 59: -1.07 -0.30 1.20; In 11: 1.87 0.45 0.73; Zn 70: 0.34 1.38 -1.93; O 86: 1.51 -1.18 1.91; O 134: 1.61 2.14 -0.59; O 156: 1.30 -0.08 -2.81; O 135: -0.48 2.54 1.31; O 165: -2.70 0.94 0.57; O 108: -2.02 -1.30 -1.99; O 107: -0.19 -3.06 0.03; Zn 66: -2.69 0.37 -1.29; O 80: -1.52 1.92 -1.69; Ga 40: -1.00 -2.72 -1.62; O 150: -0.57 0.44 3.14; Ga 28: -1.81 2.77 -0.02; O 88: -1.91 -1.72 2.17; O 117: 3.60 0.10 -0.39; O 119: 0.65 -3.03 -2.38; Ga 27: 1.61 -1.82 -3.30; Ga 30: 0.98 3.70 0.31; Zn 61: 1.04 -0.57 3.66; O 118: 2.80 1.60 2.18; Ga 39: -0.65 2.30 3.12", "nuclei": [{"nucleus": "²H of atom 167", "is": "an H on metal", "neighbours_(and_how_many_O_each_metal_has)": "Zn at 1.64 Å (3 O), In at 2.06 Å (4 O); nearest O at 2.71 and 2.75 Å", "C_Q_MHz": {"r²SCAN": 0.05, "LAK": 0.052, "HSE06": 0.052}, "η": {"r²SCAN": 0.51, "LAK": 0.53, "HSE06": 0.52}}, {"nucleus": "¹⁷O of atom 119", "is": "the most changed O within 4 Å", "neighbours_(and_how_many_O_each_metal_has)": "Ga at 1.80 Å (4 O), Ga at 1.85 Å (4 O), In at 2.16 Å (6 O)", "from_the_defect_Å": 3.65, "in_the_perfect_film": "Ga at 1.83 Å (4 O), Ga at 1.85 Å (4 O), In at 2.16 Å (6 O)", "moved_from_there_Å": 0.28, "in_the_perfect_film_in_r²SCAN": {"C_Q_MHz": 4.34, "η": 0.12}, "C_Q_MHz": {"r²SCAN": 5.25, "LAK": 4.9, "HSE06": 5.47}, "η": {"r²SCAN": 0.4, "LAK": 0.39, "HSE06": 0.42}}, {"nucleus": "⁶⁷Zn of atom 59", "is": "the nearest metal to an H on metal", "neighbours": "O at 1.92, 2.13 and 2.14 Å; H at 1.64 Å; nearest metal In at 2.95 Å", "from_the_defect_Å": 1.64, "in_the_perfect_film": "O at 1.97, 1.97, 2.04 and 2.07 Å; nearest metal In at 2.89 Å", "moved_from_there_Å": 0.28, "in_the_perfect_film_in_r²SCAN": {"C_Q_MHz": -15.6, "η": 0.6}, "C_Q_MHz": {"r²SCAN": -29.7, "LAK": -30.2, "HSE06": -31.1}, "η": {"r²SCAN": 0.19, "LAK": 0.2, "HSE06": 0.18}}], "other_atoms_within_4_Å": {"columns": "the atom (and its neighbours), its distance from the defect in Å, C_Q in MHz in the perfect film in r²SCAN, the same here in r²SCAN, LAK and HSE06, and η here in r²SCAN", "rows": ["In 11 (4 O and 1 H, was 5 O) 2.06 -195 -204 -201 -215 0.41", "Zn 70 (4 O, was 5 O) 2.30 -12.2 19.9 20.3 20.3 0.85", "O 86 (In2Zn) 2.70 5.73 5.40 5.02 5.61 0.39", "O 134 (InGaZn2) 2.75 -2.41 -1.99 -1.91 -2.10 0.73", "O 156 (InGaZn) 2.87 4.70 4.88 4.50 5.13 0.88", "O 135 (Ga3) 2.90 4.54 5.06 4.79 5.18 0.65", "O 165 (InGaZn2) 2.91 -1.14 -1.39 -1.22 -1.61 0.81", "O 108 (InGaZn) 2.93 -3.87 5.55 5.11 5.81 0.40", "O 107 (In2Ga, was In3Ga) 2.94 2.09 3.71 3.48 3.86 0.49", "Zn 66 (4 O) 2.95 -17.4 -18.4 -18.6 -19.3 0.33", "O 80 (InGaZn2) 2.95 -2.01 -1.91 -1.83 -2.03 0.78", "Ga 40 (4 O) 3.10 25.0 -21.0 -21.2 -21.9 0.66", "O 150 (InGaZn2) 3.22 2.39 2.35 2.22 2.41 0.42", "Ga 28 (5 O) 3.31 10.2 7.6 7.8 7.9 0.48", "O 88 (In2Zn) 3.36 4.29 4.35 3.99 4.62 0.47", "O 117 (InZn2) 3.59 3.49 3.30 2.97 3.51 0.18", "Ga 27 (4 O) 3.84 -9.3 7.4 7.4 7.7 0.40", "Ga 30 (5 O) 3.84 13.6 -10.9 -11.0 -11.4 0.58", "Zn 61 (4 O) 3.85 -12.1 -12.7 -12.8 -13.2 0.49", "O 118 (InGaZn) 3.89 5.02 5.03 4.64 5.25 0.65", "Ga 39 (4 O) 3.93 -17.1 -16.4 -16.4 -17.1 0.46"]}, "run_times": ["r²SCAN ground state, with core levels and field gradients, in VASP, 2 runs (168 atoms): 471 to 520 s each on 16 vCPUs (AMD EPYC, Intel Xeon).", "LAK ground state, with core levels and field gradients, in VASP (168 atoms): 1,499 s on 16 vCPUs (Intel Xeon).", "HSE06 ground state, with core levels and field gradients, in VASP (168 atoms): 2,648 s on 16 vCPUs (AMD EPYC)."]}